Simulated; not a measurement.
{"fragment": "SiIN(C(CH3)(NCH(CH3)2))(CH(CH3)2)", "formula": "SiC8H17N2I", "face": "NiSi₂(111)", "about": "Part of a network of reactions for the thermal atomic layer deposition of NiSi2 on itself. The slab was cut from the crystal at rev-vdW-DF2's lattice (a = 5.437 Å), and is 10.9 Å thick, with its lowest 50% of atoms held and Si outermost. In rev-vdW-DF2 it had the lowest surface energy of 18 endings of 9 low-index faces that aren't polar, each in its smallest cell, at chemical potentials midway between those of the film's equilibria with its two neighbouring solids. In rev-vdW-DF2's tests of this slab with Cl, CO and an adatom, a finer k-mesh than the energies' moved an energy of adsorption by up to 0.02 eV (2.5%), a wider cell (where the site was the same) by 0.009 eV (1.1%), and more held layers by 0.01 eV (1.2%), where the percentages are of those energies' mean size.", "method": "Plane-wave PAW DFT. rev-vdW-DF2 made the structures and vibrations, from starts that learned potentials proposed, and r²SCAN+rVV10, optB88-vdW and RPBE are single points on those structures. optB88-vdW is close kin to rev-vdW-DF2, so their agreement shows little, and RPBE has no dispersion, so it binds large fragments too weakly. A star marks what is adsorbed. Each fragment is alone in its cell on a clean face, where a film that grows is crowded and rough. Energies are electronic, with no zero-point energy unless they say so. The slab is Ni48Si96, with its lowest 72 atoms held, in a cell of 1.54 nm² by 30 Å, with a dipole correction. Its k-mesh is 2×2 shifted for structures and 2×2 shifted for energies, which are extrapolated from a Gaussian smearing of 0.2 eV. Each energy had a search for lower electronic states. rev-vdW-DF2's also tested for a magnet, and the other methods have spin only where it found one. Free molecules and solids were relaxed in rev-vdW-DF2 too, in cells and meshes of their own, and each method has one cutoff for them and the slab. Atoms count as bonded within 1.22 times the sum of their covalent radii plus 0.1 Å, and hollows of different stacking aren't told apart. Wavenumbers are with the slab held still, so by the reduced mass the stretch of a bond to one of its atoms is too low, by up to about half where that atom is much the lighter.", "search": "The learned potential PET-MAD relaxed 112 starts, which were made by docking it at random sites. It then tried 96 changes to the lowest. Another learned potential relaxed 144 more starts. DFT relaxed 4 of the proposed structures.", "known_errors": ["Against 9 binding energies of H, O and small molecules on Ru, Rh and Ir, derived from measurements, the mean absolute error was 0.33 eV (29% of the mean size) in rev-vdW-DF2, 0.49 (43%) in r²SCAN+rVV10, 0.33 (29%) in optB88-vdW and 0.29 (25%) in RPBE. In rev-vdW-DF2, all of them were too strong. RPBE's error is mostly that of NH₃ and two alkanes, which it binds too weakly or not at all. In rev-vdW-DF2, 7 differences between them of over 0.2 eV (0.61 on average) were 25% off, and 100% had the right sign. So rev-vdW-DF2 missed our pass mark (0.2 eV and 25%, with differences under 50% off and 85% right in sign). Trends between faces are barely tested. No measured case had a halogen, a precursor or a large ligand, or was on Mo or a compound.", "A random 75 early fragments were searched again, about three times as hard and from another seed. In rev-vdW-DF2 that found a state over 0.1 eV lower (3% of a mean formation energy) in 6 of them, by at most 0.8 eV. The larger ones among them had had about 50 to 65 starts on PET-MAD, where later ones have 112."], "first_starts_that_became_something_else_on_PET-MAD": {"SiN(C(CH3)(NCH(CH3)2))(CH(CH3)2)* + I*": 12, "[CH3][CH]([CH3])[N]1[C]2([CH3])[N]([CH]([CH3])[CH3])[Si]12[I]*": 9, "CH3CH(CH3)NCCH3* + SiINCH(CH3)2*": 4, "iPr-amd* + SiI*": 2, "others": 4}, "formation_energy_eV": {"reaction": "8 CH4(g) + 2 NH3(g) + SiH4(g) + HI(g) → SiIN(C(CH3)(NCH(CH3)2))(CH(CH3)2)* + 13 H2(g)", "rev-vdW-DF2": 4.37, "r²SCAN+rVV10": 5.17, "optB88-vdW": 4.17, "RPBE": 8.19, "range": "4.02 eV, 73% of their mean size (1.00 eV without RPBE)", "signs": "agree"}, "in_rev-vdW-DF2": {"bonded": "N to 1 Si; Si to 1 Ni and 2 Si", "bonds_to_the_slab_Å": {"N6–Si(s)": [1.94], "Si18–Ni(s)": [2.25], "Si18–Si(s)": [2.28, 2.88]}, "own_bonds_Å": {"C1–C5": 1.5, "C5–N6": 1.33, "N6–C7": 1.49, "C7–C9": 1.53, "C7–C13": 1.53, "C5–N17": 1.35, "N17–Si18": 1.82, "Si18–I19": 2.52, "N17–C20": 1.5, "C20–C22": 1.53, "C20–C26": 1.53}, "bader_charge_e": -0.26, "bader_charges_e": {"C1": 0.03, "C5": 1.01, "N6": -1.35, "C7": 0.3, "C9": 0.01, "C13": 0.02, "N17": -1.41, "Si18": 1.04, "I19": -0.45, "C20": 0.3, "C22": 0.02, "C26": 0.01}, "work_function_eV": {"clean": 4.74, "with_it": 3.64}, "d_band_centre_of_the_bonded_atoms_when_clean_eV": -2.66, "largest_move_of_a_slab_atom_Å": 0.28, "poses_and_their_eV_above_it_on_the_structures_mesh": [["N to 1 Si; Si to 1 Ni and 2 Si", 0.0], ["N to 1 Si; Si to 1 Ni and 2 Si", 0.08], ["N to 1 Si; Si to 1 Ni and 1 Si", 0.09]], "structure_Å": "C1 0.00 0.00 4.35; H2 -0.16 0.89 4.96; H3 -0.94 -0.57 4.27; H4 0.73 -0.64 4.85; C5 0.50 0.37 2.98; N6 1.10 -0.52 2.18; C7 1.68 -1.79 2.70; H8 2.07 -2.26 1.78; C9 0.67 -2.79 3.26; H10 -0.26 -2.79 2.67; H11 0.42 -2.63 4.32; H12 1.10 -3.80 3.18; C13 2.90 -1.54 3.58; H14 3.38 -2.51 3.80; H15 2.66 -1.06 4.54; H16 3.63 -0.91 3.06; N17 0.38 1.64 2.53; Si18 1.77 2.26 1.54; I19 3.58 2.65 3.25; C20 -0.62 2.63 3.04; H21 -0.80 3.27 2.16; C22 -0.07 3.54 4.14; H23 0.82 4.08 3.81; H24 0.19 2.99 5.05; H25 -0.84 4.28 4.40; C26 -1.99 2.03 3.40; H27 -2.75 2.81 3.26; H28 -2.05 1.70 4.45; H29 -2.25 1.19 2.74; Si(s) 1.16 -0.25 0.26; Ni(s) 2.27 1.66 -0.58; Si(s) 1.11 3.85 0.03"}, "run_times": ["a search for a fragment's poses with the learned potential PET-MAD (173 atoms): 1,948 s on 16 vCPUs (Intel Xeon).", "relaxations with a learned potential, and not DFT (173 atoms): 38 s on one shared H100.", "rev-vdW-DF2 relaxation of a slab, 5 runs (144 to 173 atoms): 56 to 1,347 s each on 16 vCPUs (AMD EPYC, Intel Xeon).", "rev-vdW-DF2 single point on a slab, with a search for lower electronic states, 3 runs (144 to 173 atoms): 43 to 818 s each on 16 vCPUs (AMD EPYC).", "r²SCAN+rVV10 single point on a slab, with a search for lower electronic states, 2 runs (144 to 173 atoms): 229 to 382 s each on 16 vCPUs (AMD EPYC, Intel Xeon).", "optB88-vdW single point on a slab, with a search for lower electronic states, 2 runs (144 to 173 atoms): 49 to 56 s each on 16 vCPUs (AMD EPYC).", "RPBE single point on a slab, with a search for lower electronic states, 2 runs (144 to 173 atoms): 35 to 154 s each on 16 vCPUs (AMD EPYC, Intel Xeon).", "rev-vdW-DF2 force constants of an adsorbate by finite differences in the DFT code, 5 runs (173 atoms): 1,243 to 2,700 s each on 16 vCPUs (AMD EPYC, Intel Xeon)."]}